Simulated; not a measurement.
{"formula": "MnTeI", "space_group": "Pmmn", "property": "relaxed structure and formation energy", "method": {"name": "r²SCAN+rVV10", "program": "dft", "known_error": "On layered crystals in our tests, it missed measured formation enthalpies by 0.08 eV per atom and volumes by 1.9% on average. Its competing phases and elements may have used any of our builds. Put on one zero, their energies agreed within 0.13 meV per atom in nine of ten, but about one magnetic run in fifty ended in another state."}, "notes": ["A learned potential took the relaxation's first steps, and DFT finished it. No distortion of lower symmetry was looked for, except any that an order of spins or orbitals brings, so the crystal may be unstable against one.", "The values with spin–orbit coupling rest on a further run, with no atom moved and the spins started along c. All the others leave it out.", "The hull is built from a list of measured and predicted phases of these elements, in the same method. Most of those were relaxed by a learned potential and then loosely by DFT, which in a few left the potential's cell as it was.", "In our tests the cohesive energies of 22 transition metals missed by 0.4 eV per atom on average, and a compound carries its elements' errors in proportion.", "The states at the Fermi level are averaged over about 0.1 eV.", "Our list of phases has no other structure of this formula, so none was compared.", "Without a U, r²SCAN+rVV10 can turn an insulating oxide or halide with moments into a metal.", "r²SCAN+rVV10 can give a metal moments that are too large, or that the real one lacks, and can choose the wrong order.", "r²SCAN's large moments on Mn made several metals' volumes over 5% too large in our tests."], "caution": "Some of these results are doubtful; see the notes after them.", "values": {"formation_energy_eV_per_atom": -0.523, "energy_above_hull_meV_per_atom": 88, "cohesive_energy_eV_per_atom": 3.0, "band_gap_eV": 0.0, "states_at_fermi_level_per_eV_per_atom": 0.5, "unenhanced_sommerfeld_coefficient_mJ_per_K2_per_mol_of_atoms": 1.18, "density_g_per_cm3": 5.72, "volume_Å3_per_atom": 29.94, "magnetic_order": "ferromagnetic", "kind_of_order_is_decided_in_this_method": true, "net_moment_μB_per_formula_unit": 4.0, "formation_energy_with_spin_orbit_eV_per_atom": -0.517, "band_gap_with_spin_orbit_eV": 0.0, "states_at_fermi_level_with_spin_orbit_per_eV_per_atom": 0.52, "dimensions_of_bonding": 2, "is_polar": false, "nearest_neighbours_Å": {"Mn–I": 2.75, "Mn–Te": 2.76}, "neighbours": {"Mn": "2 I at 2.75 Å and 4 Te (2 at 2.76 and 2 at 2.87 Å) [MnI₂Te₄ octahedron, angles 87 to 93°]", "Te": "4 Mn (2 at 2.76 and 2 at 2.87 Å)", "I": "2 Mn at 2.75 Å (91° apart)"}, "shortest_distances_of_other_pairs_Å": {"Mn–Mn": 3.9}, "lowest_mixture_of_other_formulas": [{"formula": "MnI2", "space_group": "P-3m1", "share_of_atoms": 0.5, "formation_energy_eV_per_atom": -0.812, "structure_is_from": "the Materials Project"}, {"formula": "MnTe2", "space_group": "P-3m1", "share_of_atoms": 0.5, "formation_energy_eV_per_atom": -0.41, "structure_is_by_analogy": true}], "energy_above_that_mixture_meV_per_atom": 88}, "structure": {"origin_choice": 2, "cell": {"a": 3.9, "b": 5.719, "c": 8.055}, "sites": [["Mn", "2a", 0.25, 0.25, 0.1355], ["Te", "2b", 0.25, 0.75, 0.1071], ["I", "2b", 0.25, 0.75, 0.6245]], "relaxed_in": "r²SCAN+rVV10", "before_relaxation": {"source": "a guess, made by putting other elements into a structure that a learned potential had relaxed, and scaling its cell", "space_group": "Pmmn", "origin_choice": 2, "cell": {"a": 3.982, "b": 5.532, "c": 9.849}, "sites": [["Mn", "2a", 0.25, 0.25, 0.1244], ["Te", "2b", 0.25, 0.75, 0.0707], ["I", "2b", 0.25, 0.75, 0.6792]]}}, "notes_on_the_results": {"notes": ["The crystal's relaxation moved far from the starting structure.", "Through its 4 Te and 2 I, Mn shares edges with 6 Mn, and corners with 2 Mn (Mn–Te–Mn 171°).", "The strongest bonds, judged by their lengths, form layers, and the shortest contact between those is I–I at 4.00 Å.", "The formation energy is relative to antiferromagnetic δ-Mn (lower in r²SCAN+rVV10 than its usual form), trigonal Te and solid I₂.", "The MnTe₂ in the mixture lies 5 meV per atom below a measured form, which is in space group Pa-3 (COD 1011352)."]}, "run_times": {"relaxation_and_ground_state": ["The learned potential PET-OMat, first guess at the structure, which DFT may not use (6 atoms): 11 s on 4 vCPUs (AMD EPYC).", "r²SCAN+rVV10 single point, 12 runs (spin-polarised): from 12 s (6 atoms, 40 k-points) to 28 s (6 atoms, 150 k-points, light settings) on 4 vCPUs (Intel Xeon), summing to 3.8 min.", "r²SCAN+rVV10 single point, 9 runs (spin-polarised, light settings): from 8 s (12 atoms, 96 k-points) to 34 s (24 atoms, 48 k-points) on 16 vCPUs, summing to 2.4 min.", "r²SCAN+rVV10 relaxation, 7 runs (spin-polarised): from 24 s (6 atoms, 210 k-points, 6 steps) to 73 s (12 atoms, 120 k-points, 8 steps) on 16 vCPUs (Intel Xeon), summing to 4.5 min.", "r²SCAN+rVV10 single point with band energies, 2 runs (6 atoms, 490 k-points, spin-polarised): 11 s (bands at 4 k-points) and 13 s (bands at 240 k-points) on 16 vCPUs (Intel Xeon).", "r²SCAN+rVV10 single point with density of states (6 atoms, 108 k-points, 864-point k-mesh for the density of states, spin-polarised): 19 s on 16 vCPUs (Intel Xeon).", "r²SCAN+rVV10+SOC single point with density of states (6 atoms, 108 k-points, 864-point k-mesh for the density of states): 55 s on 16 vCPUs (Intel Xeon).", "Together these used 2.5 vCPU-hours."]}}